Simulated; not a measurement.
{"formula": "SrBiO3", "space_group": "P2_1/c", "property": "Seebeck coefficient against doping and temperature", "of": {"carriers": "holes"}, "method": {"name": "Boltzmann equation at a constant relaxation time, on HSE06's bands with spin–orbit coupling, as our own script fitted them to its levels and r²SCAN's", "program": "The DFT code and BoltzTraP2 26.3.1", "known_error": "In our tests on 16 doped crystals with gaps under 1 eV in r²SCAN, it missed 66 measured coefficients by 20 μV/K in the median, and nine in ten by under 70."}, "notes": ["BoltzTraP2 interpolated the bands from 503 k-points that symmetry leaves distinct, and misses further points near the edges by about 3 meV.", "Each mass is that of one parabolic band with as many holes and the same conductivity or Seebeck coefficient. Those are of the holes alone, and count the undoped crystal's own among them.", "The values without an axis are for grains of all orientations side by side. In so low a symmetry the axes are the conductivity's principal ones, which are found anew at each doping and temperature.", "While one sign of carrier conducts, the coefficient depends on how the relaxation time changes with energy, and not on its length. The second set of values has scattering in proportion to the density of states, which in doped crystals missed measurements by more, nearly always falling short, and sometimes had the wrong sign.", "The highest power factor is sought among the dopings of 10¹⁷ to 10²¹ per cm³ that give the coefficient the carriers' own sign, and leave the Fermi level within 0.5 eV of the gap.", "Doping only moves the Fermi level in the static crystal's bands, which is crude at 10²¹ per cm³. Phonon drag and polarons are left out, and whether the crystal can be so doped or so heated isn't calculated.", "The remaining notes are on the crystal's structure and ground state.", "With spin–orbit coupling a gap in r²SCAN is usually too narrow, so it needn't be nearer the real one than the gap without."], "caution": "Some of these results are doubtful; see the notes after them.", "structure": {"cell": {"a": 5.948, "b": 6.128, "c": 10.362, "beta": 124.94}, "sites": [["Sr", "4e", 0.2365, 0.0502, 0.7507], ["Bi", "2a", 0, 0, 0], ["Bi", "2d", 0.5, 0, 0.5], ["O", "4e", 0.1298, 0.2154, 0.4413], ["O", "4e", 0.2344, 0.6932, 0.4476], ["O", "4e", 0.3419, 0.0417, 0.2376]], "relaxed_in": "r²SCAN", "starting_structure": "a measured one from the Crystallography Open Database"}, "values": {"net_doping_per_cm3": [1e+18, 1e+19, 1e+20, 1e+21], "seebeck_coefficient_microvolt_per_K": {"300 K": [630, 432, 236, 75], "600 K": [704, 506, 308, 120], "900 K": [638, 540, 343, 147]}, "seebeck_coefficient_with_scattering_by_density_of_states_microvolt_per_K": {"300 K": [606, 408, 211, 59], "600 K": [679, 481, 285, 110], "900 K": [40, 512, 328, 141]}, "seebeck_coefficient_by_axis_microvolt_per_K": {"best conducting": {"300 K": [626, 427, 230, 64], "600 K": [693, 495, 297, 110], "900 K": [660, 531, 333, 139]}, "second": {"300 K": [623, 425, 228, 61], "600 K": [689, 490, 293, 105], "900 K": [612, 524, 327, 133]}, "third": {"300 K": [776, 578, 380, 142], "600 K": [805, 607, 404, 172], "900 K": [631, 604, 405, 186]}}, "conductivity_over_relaxation_time_1e18_per_ohm_m_s": {"300 K": [0.034, 0.34, 3.3, 31], "600 K": [0.032, 0.32, 3.2, 30], "900 K": [0.033, 0.3, 3.0, 28]}, "conductivity_over_relaxation_time_by_axis_1e18_per_ohm_m_s": {"best conducting": {"300 K": [0.054, 0.54, 5.3, 45], "600 K": [0.048, 0.48, 4.7, 41], "900 K": [0.046, 0.43, 4.2, 38]}, "second": {"300 K": [0.043, 0.43, 4.2, 34], "600 K": [0.037, 0.37, 3.6, 31], "900 K": [0.036, 0.32, 3.2, 28]}, "third": {"300 K": [0.0039, 0.039, 0.45, 15], "600 K": [0.011, 0.11, 1.1, 17], "900 K": [0.017, 0.15, 1.5, 18]}}, "undoped_seebeck_coefficient_microvolt_per_K": {"600 K": -296, "900 K": -204}, "undoped_seebeck_coefficient_with_scattering_by_density_of_states_microvolt_per_K": {"600 K": -845, "900 K": -556}, "undoped_seebeck_coefficient_by_axis_microvolt_per_K": {"best conducting": {"600 K": -357, "900 K": -260}, "second": {"600 K": -58, "900 K": -61}, "third": {"600 K": -579, "900 K": -333}}, "undoped_conductivity_over_relaxation_time_1e18_per_ohm_m_s": {"600 K": 0.00032, "900 K": 0.017}, "undoped_conductivity_over_relaxation_time_by_axis_1e18_per_ohm_m_s": {"best conducting": {"600 K": 0.00039, "900 K": 0.02}, "second": {"600 K": 0.00035, "900 K": 0.019}, "third": {"600 K": 0.00021, "900 K": 0.012}}, "undoped_carriers_of_each_sign_per_cm3": {"600 K": 3100000000000000.0, "900 K": 1.8e+17}, "fermi_level_below_the_valence_band_top_eV": {"300 K": [-0.13, -0.07, -0.01, 0.11], "600 K": [-0.31, -0.19, -0.07, 0.1], "900 K": [-0.5, -0.33, -0.14, 0.08]}, "conductivity_mass_in_electron_masses": {"300 K": [0.84, 0.84, 0.84, 0.9], "600 K": [0.89, 0.89, 0.89, 0.94], "900 K": [0.94, 0.94, 0.94, 1.0]}, "seebeck_mass_in_electron_masses": {"300 K": [2.9, 2.9, 2.8, 2.6], "600 K": [2.6, 2.5, 2.5, 2.3], "900 K": [2.2, 2.2, 2.2, 2.0]}, "highest_power_factor_over_relaxation_time_1e10_W_per_m_K2_s": {"300 K": 22, "600 K": 47, "900 K": 63}, "doping_at_that_power_factor_per_cm3": {"300 K": 3e+20, "600 K": 6e+20, "900 K": 7e+20}, "seebeck_coefficient_at_that_power_factor_microvolt_per_K": {"300 K": 150, "600 K": 165, "900 K": 176}, "gap_of_these_bands_eV": 1.06}, "ground_state": {"method": "r²SCAN", "program": "dft", "energy_above_hull_meV_per_atom": 0, "magnetic_order": "none"}, "notes_on_the_results": {"notes": ["The bands are r²SCAN's, corrected by a fit to HSE06's own levels at 36 k-points. Near the edges the fit misses a point that is left out of it by about 3 meV, on average.", "The bands have a gap of 1.06 eV, against a gap of 0.62 eV in r²SCAN with spin–orbit coupling.", "Within 0.3 eV of their top, the valence bands have maxima at the zone-boundary point k = (0.5, 0.5, −0.5) (one valley, shared by 2 bands). Here k is in the reciprocal axes of the conventional cell. Valleys with a barrier of under 15 meV between them count as one.", "The undoped crystal's own electrons and holes change the coefficient by 10 μV/K or more up to 10¹⁸ per cm³ at 900 K, and the second set's often at heavier doping and lower temperature too. Those values hang on the gap, and on giving electrons and holes the same relaxation time.", "The undoped values hang on the gap, and the coefficient above all on the assumption that electrons and holes have the same relaxation time. At 600 K they hold only for a perfect crystal, since a real one's defects can outnumber so few carriers. At 600 K the coefficient can be tens of μV/K off, since the sums count no state over 18 kT from the Fermi level. At 300 K the gap is too wide for the sums to give them.", "The remaining notes are on the crystal's structure and ground state.", "Learned potentials relaxed some other structures of this formula and put them higher, and DFT didn't calculate them, so one may still be lower.", "At its size, the gap in r²SCAN is typically 20 to 40% too narrow, by our tests, and can be under half the real one."]}, "run_times": {"this_property": ["r²SCAN+SOC single point with band energies, 10 runs (20 atoms, 75 k-points): from 55 s (bands at 6 k-points) to 3.6 min (bands at 88 k-points) on 16 vCPUs (AMD EPYC), summing to 24 min.", "Gaussian-process model of a hybrid's correction to the bands, 3 runs: 1 to 3 s each on 4 vCPUs (AMD EPYC), summing to 6 s.", "HSE06+SOC single point with band energies, 3 runs (20 atoms, 12 k-points, light settings): from 6.3 min (bands at 9 k-points) to 17 min (bands at 12 k-points) on 32 vCPUs (AMD EPYC), summing to 38 min.", "BoltzTraP2, band interpolation and Boltzmann transport (20 atoms, 4 bands, 503 irreducible k-points): 4 s on 4 vCPUs (AMD EPYC).", "BoltzTraP2, band interpolation and search for valleys (20 atoms, 4 bands, 503 irreducible k-points): 4 s on 4 vCPUs (AMD EPYC).", "Together these used 27 vCPU-hours."]}}